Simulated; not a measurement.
{"formula": "InSiSe3", "space_group": "P-31m", "property": "point defect", "of": {"defect": "Se vacancy"}, "method": {"name": "r²SCAN+rVV10 supercell at one k-point, searched from several starting structures in PBEsol, corrected for its size, and set against HSE06's band edges", "program": "VASP 6.6.1, with our DFT code for the band edges and the permittivity, and pydefect 0.10.1 for the correction", "known_error": "Seven anion vacancies' levels were 0.6 eV from measured ones on average; formation energies were 0.5 eV off for Schottky and Frenkel pairs, nearly all in halides, and a like calculation of neutral oxygen vacancies was 0.8 eV off."}, "notes": ["Charges from +2 to −2 were calculated, in a supercell of 60 atoms whose images lie 11.3 Å apart. There, at one mean-value k-point, away from Γ, VASP relaxed 15 defect structures with PBEsol, and then, with r²SCAN+rVV10, the best at each charge that the defect held. A relaxation stops, often at its first step in the second functional, once it is predicted to gain under 4 meV more in the first or 8 meV in the second, and that gain is counted. One that runs out of steps may have up to 50 meV left. The size correction (after Kumagai and Oba) uses a static permittivity of 6.4 to 16.7 by axis.", "The remaining notes are on the crystal's structure and ground state.", "The gap in r²SCAN+rVV10 is typically 20 to 30% too narrow, by our tests."], "values": {"host_band_gap_eV": 1.64, "stable_charges": [2, 1, 0], "transition_levels": [{"charges": "+2/+1", "above_valence_band_eV": 0.37, "below_conduction_band_eV": 1.27}, {"charges": "+1/0", "above_valence_band_eV": 0.69, "below_conduction_band_eV": 0.95}], "formation_energy_with_fermi_level_at_valence_band_top_eV": {"+2": 0.46, "+1": 0.82, "0": 1.51, "-1": 3.34, "-2": 5.23}, "formation_energy_with_fermi_level_in_mid_gap_eV": 1.51, "growth_for_these_energies": {"favours_the_defect": "most", "chemical_potentials_from_elements_at_0_K_eV": {"Se": -0.89}, "in_equilibrium_with": ["elemental Si", "solid InSe from the Materials Project"]}, "opposite_growth": {"chemical_potentials_from_elements_at_0_K_eV": {"Se": -0.21}, "in_equilibrium_with": ["solid SiSe₂ (structure by analogy)", "solid In₂Se₃ from the Materials Project"], "adds_to_formation_energy_eV": 0.68}, "unpaired_electrons": {"+2": 0, "+1": 1, "0": 0}, "capture_of_a_carrier": {"charge_before": 1, "captures": "electron", "zero_phonon_line_eV": 0.95, "relaxation_energy_eV": 0.54, "mean_phonon_energy_meV": 25, "huang_rhys_factor": 21.6, "classical_barrier_to_nonradiative_capture_eV": 0.08, "emission_peak_if_radiative_eV": 0.41, "emission_width_at_300_K_eV": 0.41}}, "structure": {"cell": {"a": 6.519, "c": 6.788}, "sites": [["In", "2c", "1/3", "2/3", 0], ["Si", "2e", 0, 0, 0.1677], ["Se", "6k", 0.3362, 0, 0.2608]], "relaxed_in": "r²SCAN+rVV10", "starting_structure": "a calculated one, made by putting other elements into a structure from the Materials Project or the Crystallography Open Database and relaxing it with the learned potential PET-OMat"}, "ground_state": {"method": "r²SCAN+rVV10", "program": "our DFT code", "energy_above_hull_meV_per_atom": 0, "magnetic_order": "none"}, "notes_on_the_results": {"notes": ["Aligned by the mean electrostatic potential, HSE06's valence-band top lies 0.25 eV below r²SCAN+rVV10's, and its conduction-band bottom 0.14 eV above r²SCAN+rVV10's, whose gap is 1.25 eV with the supercell's settings. Unless it is said below, a deep level stays put while those edges move, so its depth changes by that edge's shift.", "No negative state was found to be stable in the gap (though the crossing (0/−1) lies only 0.19 eV inside the conduction band).", "At a charge of 0, its nearest Si (at first 2.28 Å away) moves about 0.35 Å inwards. At a charge of +1, with one unpaired electron and 46% of the atoms' spin on one Si, its nearest Si (at first 2.28 Å away) moves by under 0.05 Å on average. At a charge of +2, its nearest Si (at first 2.28 Å away) moves about 0.5 Å outwards.", "At a charge of −2 it or the atoms near it can rearrange, but the best such structure that was found misses being stable by 0.45 eV where it comes nearest: its nearest Si (at first 2.28 Å away) moves about 0.3 Å inwards.", "At a charge of +1 the defect can capture an electron from the conduction-band bottom, which frees 0.95 eV. The atoms then move, by 3.3 amu^½ Å in mass-weighted distance, and give 0.54 eV to phonons, so the emission peaks at 0.41 eV. Of that relaxation, 0.10 eV is the correction for the cell's size, mostly for the ions' polarisation beyond it. The motion and its forces are only those within the cell. By the forces that set off that motion, the phonons' mean energy is 25 meV, and so the Huang–Rhys factor is 22. That makes the band 0.27 eV wide at half its height in the cold, and 0.41 eV at 300 K. The two states' parabolas cross 0.08 eV up, which is the classical barrier to capture without light. Any error in HSE06's gap passes into these energies. Stiff modes rule the phonons' mean energy, so the Huang–Rhys factor is a lower bound. In our tests in GaN, this method's emission peaks were 0.15 to 0.9 eV too low."]}, "run_times": {"this_property": ["Our DFT code, r²SCAN single point, 2 runs (10 atoms): 7 s (4×4×4 k-mesh) and 15 s (192 k-points) on 4 vCPUs (Intel Xeon).", "Our DFT code, r²SCAN single point with band energies, 4 runs (10 atoms): from 7 s (4×4×4 k-mesh, bands at 15 k-points) to 13 s (4×4×4 k-mesh, bands at 55 k-points) on 4 vCPUs, summing to 40 s.", "Our DFT code, HSE06 single point with band energies (10 atoms, 4×4×4 k-mesh, bands at 3 k-points): 64 s on 16 vCPUs (AMD EPYC).", "Our DFT code, r²SCAN DFPT Γ-point phonons, permittivity and Born charges with their ground state (10 atoms, 4×4×4 k-mesh, 6×6×6 k-mesh for the density and further k-points of its own for the field's response): 80 s on 16 vCPUs (AMD EPYC).", "pydefect, finite-size charge corrections, 17 runs: 2 to 3 s each on 4 vCPUs, summing to 36 s.", "Its runs, timed or not, include those on the perfect crystal, and any on an element, but not those behind its hull of competing phases."]}}